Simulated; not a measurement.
{"formula": "InSn3Se4", "space_group": "P4/mmm", "property": "optical response and colour of a metal", "method": {"name": "r²SCAN+rVV10", "program": "dft", "known_error": "In our tests on 21 metals, its reflectance near 633 nm missed the measured one by 4 percentage points in the median, but by 19 to 28 in copper, TiN and AuAl₂, and in an earlier test by 38 in VN."}, "notes": ["The spectrum is that of independent particles, without local fields or spin–orbit coupling. The free electrons' damping isn't calculated, but taken as 0.1 eV. The transitions between bands are smeared by 0.1 eV, and their lifetimes, which would smooth peaks and dips, are left out.", "A reflectance is a flat surface's at normal incidence, and the colour is that of its mirror reflection in daylight. They and ε are means over polarisations. The film is free-standing and has that mean ε, and the sunlight is AM1.5G. The sphere is far smaller than the wavelength, and a value for a range is a mean over photon energy.", "The lowest plasmon is taken as the first energy at which ε₁ rises through zero with an ε₂ under 2, or under 5 if that zero is sharp. The strongest peak of energy loss can lie far higher."], "structure": {"cell": {"a": 4.199, "c": 11.952}, "sites": [["In", "1a", 0, 0, 0], ["Sn", "1b", 0, 0, 0.5], ["Sn", "2h", 0.5, 0.5, 0.2494], ["Se", "1c", 0.5, 0.5, 0], ["Se", "1d", 0.5, 0.5, 0.5], ["Se", "2g", 0, 0, 0.2482]], "relaxed_in": "r²SCAN+rVV10", "starting_structure": "a calculated one from the Alexandria database"}, "values": {"unscreened_plasma_energy_of_free_electrons_eV": 2.93, "least_unscreened_plasma_energy_over_polarisations_eV": 2.1, "polarisation_of_plasmon_and_onset": "across c", "lowest_plasmon_eV": 7.13, "interband_onset_eV": null, "reflectance_percent": {"450 nm": 61, "550 nm": 59, "633 nm": 54, "650 nm": 54}, "permittivity_at_633_nm": {"ε1": 11, "ε2": 27}, "interband_ε2": {"0.5 eV": 9.5, "0.75 eV": 23, "1 eV": 26, "1.25 eV": 23, "1.5 eV": 26, "2 eV": 27, "3 eV": 19, "5 eV": 4.9}, "colour_CIELAB": {"L*": 81, "a*": -3, "b*": -3, "C*": 4}, "sunlight_absorbed_by_an_opaque_piece_percent": 44, "daylight_through_a_10_nm_film_percent": 14, "width_of_hyperbolic_range_eV": 0.03, "absorption_of_a_small_sphere_in_water_um2_per_um3": {"400 to 700 nm": 9.7, "700 to 1350 nm": 3.5}, "mean_interband_ε2_from_800_to_2500_nm": 23}, "ground_state": {"method": "r²SCAN+rVV10", "program": "dft", "energy_above_hull_meV_per_atom": 65, "magnetic_order": "none"}, "notes_on_the_results": {"notes": ["The free electrons' plasma energy is 2.93 eV (3.3 across c and 2.1 along c). The plasmon is given for light polarised across c, where the crystal conducts best. That polarisation's ε₁ first rises through zero at 0.50 eV, but with an ε₂ of 19 that is too damped to count as a plasmon. The lowest zero that is sharp, or has little loss, is the plasmon at 7.13 eV. By axis, the lowest plasmons are: 7.13 eV (a zero at 0.50 eV is too damped) across c and none under 8 eV (a zero at 0.31 eV is too damped) along c.", "Up to 8 eV, the mean ε₂ of the transitions between bands has local peaks of 29 at 0.9 eV, 33 at 2.3 eV and 5.5 at 7.4 eV. For light polarised across c, the ε₂ of the transitions between bands is already over 1 at 0.3 eV, the lowest energy that is looked at, so no onset is given. A clear window, in which it stays under 1 just above the plasmon, is looked for only where the plasmon lies under 5 eV.", "At 633 nm, depending on the polarisation, it reflects 56% across c and 52% along c, a contrast of 3 points by the unrounded values.", "The absorption of a small sphere of it in water has no strong, clear peak between 0.5 and 5 eV, but rises to 105 μm² per μm³ by 5 eV. The sphere's plasmon needs ε₁ near −3.5 and a small ε₂.", "From 0.32 eV to 0.49 eV, ε₁ is negative for one polarisation and positive for another, and that is the widest of several such stretches. But to count as hyperbolic it has to be larger in size than ε₂ in both, and no such range is 0.05 eV wide. Within that stretch it comes nearest at 0.38 eV, where ε is −28 + 22i across c and 14 + 9.9i along c.", "The remaining notes are on the crystal's structure and ground state.", "The crystal's relaxation began in space group P4mm with 8 atoms in the primitive cell, and ended within 0.03 Å of the higher symmetry of space group P4/mmm."]}, "run_times": {"this_property": ["r²SCAN+rVV10 single point with independent-particle optics (8 atoms, 288 k-points, 119 bands, k·p interpolation between the k-points): 2.4 min on 4 vCPUs (Intel Xeon)."]}}